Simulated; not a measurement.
{"formula": "Ti4SnPN2", "space_group": "P-6m2", "property": "orbital make-up of the electronic states", "method": {"name": "r²SCAN, with Löwdin's projections of the states", "program": "our DFT code", "known_error": "In our tests on 61 crystals, our DFT code and VASP agreed within 0.05 eV on a centre and 1 point on a share nine times in ten, but another choice of orbitals often changes a share by 10 to 60% of itself, and typically moves a centre by 0.1 eV, or by 0.3 for an early metal's d and 0.7 for a metal's p."}, "notes": ["Our DFT code projects the states on free atoms' orbitals, made orthogonal by Löwdin's method, and our own script averages over energy, so counts and shares are approximate.", "A shell's centre is the mean energy of the middle 80% of its filled states, over all its element's atoms, and its marks are the means around their 10% and 90% points. Its count includes its share of the bonds, so a formally empty shell has one too.", "What a shell has below the lowest energy that is counted, as in the 2s bands of N, O and F, is left out, so its count can be short.", "Energies are from the Fermi level, and states are counted down to −12 eV, or −17 for Sn 5s. A shell may have gaps between its marks, so its centre is a mean and needn't be a level. Weight in a distant band can pull a mark far out, and the centre too.", "Densities of states are of both spins, and are converged to about 5%, except beside narrow peaks and in dips. Those at the Fermi level are averaged over about 0.1 eV, so beside a steep edge they take in its tail.", "The rest of the states lies in shells that aren't named, such as most elements' outer s, or in no orbital, as between the atoms. Most metals' empty p shells aren't projected on, so their neighbours' counts and shares take in part of that weight.", "These states are calculated without spin–orbit coupling, which would split Sn 5p."], "values": {"filled_shells": {"Ti 3d": {"electrons_per_atom": 2.8, "centre_eV": -2.89, "lower_mark_eV": -6.2, "upper_mark_eV": -0.4}, "Sn 5s": {"electrons_per_atom": 1.4, "centre_eV": -8.08, "lower_mark_eV": -11.2, "upper_mark_eV": -3.6}, "Sn 5p": {"electrons_per_atom": 2.9, "centre_eV": -3.93, "lower_mark_eV": -8.6, "upper_mark_eV": -1.7}, "P 3p": {"electrons_per_atom": 3.7, "centre_eV": -3.8, "lower_mark_eV": -6.2, "upper_mark_eV": -1.3}, "N 2p": {"electrons_per_atom": 4.1, "centre_eV": -5.59, "lower_mark_eV": -6.7, "upper_mark_eV": -4.5}}, "states_at_the_fermi_level_per_eV_per_atom": 0.53, "mean_states_per_eV_per_atom_in_ranges_from_the_fermi_level": {"−1.5 to 0 eV": 0.43, "−0.3 to 0 eV": 0.45, "0 to 0.3 eV": 0.65, "0 to 1.5 eV": 0.7}, "shares_at_the_fermi_level_percent": {"Ti 3d": 86, "Sn 5p": 5, "N 2p": 3, "P 3p": 2, "Sn 5s": 1, "the rest": 3}, "states_at_the_fermi_level_per_eV_per_atom_of_its_element": {"Ti 3d": 0.9, "Sn 5s": 0.04, "Sn 5p": 0.2, "P 3p": 0.098, "N 2p": 0.057}}, "structure": {"cell": {"a": 3.138, "c": 12.43}, "sites": [["Ti", "2g", 0, 0, 0.3631], ["Ti", "2h", "1/3", "2/3", 0.1853], ["Sn", "1a", 0, 0, 0], ["P", "1d", "1/3", "2/3", 0.5], ["N", "2i", "2/3", "1/3", 0.2712]], "relaxed_in": "r²SCAN", "starting_structure": "a calculated one from the Open Quantum Materials Database"}, "ground_state": {"method": "r²SCAN", "program": "our DFT code", "energy_above_hull_meV_per_atom": 86, "magnetic_order": "none"}, "notes_on_the_results": {"notes": ["Within 1.5 eV of the Fermi level the density of states, per eV and atom and averaged over about 0.1 eV, is highest (1.06) at +1.40 eV. Within 1.5 eV of the Fermi level it is lowest (0.25) at −0.60 eV."]}, "run_times": {"this_property": ["Our DFT code, r²SCAN single point with density of states (8 atoms, 507 k-points, 3,456-point k-mesh for the density of states): 43 s on 4 vCPUs (AMD EPYC)."]}}